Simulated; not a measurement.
{"formula": "FeCo4", "space_group": "C2/m", "property": "orbital make-up of the electronic states", "method": {"name": "r²SCAN, with Löwdin's projections of the states", "program": "our DFT code", "known_error": "In our tests on 61 crystals, our DFT code and VASP agreed within 0.05 eV on a centre and 1 point on a share nine times in ten, but another choice of orbitals often changes a share by 10 to 60% of itself, and typically moves a centre by 0.1 eV, or by 0.3 for an early metal's d and 0.7 for a metal's p."}, "notes": ["Our DFT code projects the states on free atoms' orbitals, made orthogonal by Löwdin's method, and our own script averages over energy, so counts and shares are approximate.", "A shell's centre is the mean energy of the middle 80% of its filled states, over all its element's atoms, and its marks are the means around their 10% and 90% points. Its count includes its share of the bonds, so a formally empty shell has one too.", "Energies are from the Fermi level, and states are counted down to −12 eV. A shell may have gaps between its marks, so its centre is a mean and needn't be a level. Weight in a distant band can pull a mark far out, and the centre too.", "Densities of states are of both spins, and are converged to about 5%, except beside narrow peaks and in dips. Those at the Fermi level are averaged over about 0.1 eV, so beside a steep edge they take in its tail.", "The rest of the states lies in shells that aren't named, such as most elements' outer s, or in no orbital, as between the atoms. Most metals' empty p shells aren't projected on, so their neighbours' counts and shares take in part of that weight.", "The remaining notes are on the crystal's structure and ground state.", "r²SCAN puts the magnetic metals Cr, Fe and Co too low in energy beside many of their compounds, so one that has been made can seem unstable, most of all where that element is among its competing phases.", "r²SCAN can give a metal moments that are too large, or that the real one lacks, and can choose the wrong order."], "values": {"filled_shells": {"Fe 3d": {"electrons_per_atom": 6.7, "centre_eV": -3.15, "lower_mark_eV": -5.3, "upper_mark_eV": -1.4}, "Co 3d": {"electrons_per_atom": 7.7, "centre_eV": -3.22, "lower_mark_eV": -5.3, "upper_mark_eV": -1.4}}, "states_at_the_fermi_level_per_eV_per_atom": 0.77, "mean_states_per_eV_per_atom_in_ranges_from_the_fermi_level": {"−1.5 to 0 eV": 0.54, "−0.3 to 0 eV": 0.74, "0 to 0.3 eV": 0.84, "0 to 1.5 eV": 1.2}, "shares_at_the_fermi_level_percent": {"Co 3d": 77, "Fe 3d": 10, "the rest": 13}, "states_at_the_fermi_level_per_eV_per_atom_of_its_element": {"Fe 3d": 0.39, "Co 3d": 0.74}}, "structure": {"cell": {"a": 11.601, "b": 3.975, "c": 2.437, "beta": 98.12}, "sites": [["Fe", "2a", 0, 0, 0], ["Co", "4i", 0.2007, 0, 0.8078], ["Co", "4i", 0.4, 0, 0.6041]], "relaxed_in": "r²SCAN", "starting_structure": "a calculated one from the Alexandria database"}, "ground_state": {"method": "r²SCAN", "program": "our DFT code", "energy_above_hull_meV_per_atom": 24, "magnetic_order": "ferromagnetic"}, "notes_on_the_results": {"notes": ["Within 1.5 eV of the Fermi level the density of states, per eV and atom and averaged over about 0.1 eV, is highest (1.71) at +1.20 eV. It stays above half of that from +0.18 to +1.48 eV. Within 1.5 eV of the Fermi level it is lowest (0.36) at −0.90 eV."]}, "run_times": {"this_property": ["Our DFT code, r²SCAN single point with density of states (5 atoms, 1,500 k-points, 8,748-point k-mesh for the density of states, spin-polarised): 2.7 min on 16 vCPUs (Intel Xeon)."]}}